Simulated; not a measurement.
{"formula": "KFeNpN3", "space_group": "P-1", "property": "altermagnetism and spin splitting", "method": {"name": "r²SCAN", "program": "dft", "known_error": "Its classing of a given order agreed with a second analysis for all 137 antiferromagnets in our tests, so it is as sure as the calculated order and structure."}, "notes": ["In the calculated order, spins are parallel out to 2.45 Å, and opposed in all of the Fe–Fe pairs at 2.47 Å and in none of the Fe–Np pairs at 2.97 Å. The real crystal's pattern can be another.", "The values leave out spin–orbit coupling.", "The remaining notes are on the crystal's structure and ground state.", "A partly filled 5f shell has several states in r²SCAN, and a calculation can end in one that is up to 0.1 eV per atom above the lowest, with another gap and another ranking of the magnetic orders. An order of the 5f electrons can distort a crystal far more here than it really does: in our tests it strained a cubic one by 3.5%.", "The moments on neptunium are the spins alone, without the orbital moment, which opposes the spin and is usually as large or larger. The real moments on neptunium, and their order, may be quite different, or they may vanish.", "r²SCAN puts the filled 5f levels of neptunium too high and the empty ones too low, so the real gap may be much wider than r²SCAN's.", "The ground state's two gaps alone don't show whether spin–orbit coupling has inverted the bands.", "r²SCAN can choose the wrong magnetic order, or give one to a crystal that really has none."], "structure": {"cell": {"a": 3.476, "b": 7.775, "c": 8.01, "alpha": 75.96, "beta": 89.6, "gamma": 86.82}, "sites": [["K", "2i", 0.2309, 0.1954, 0.2842], ["Fe", "2i", 0.2402, 0.0771, 0.901], ["Np", "2i", 0.2653, 0.6559, 0.3396], ["N", "2i", 0.1915, 0.165, 0.6604], ["N", "2i", 0.2731, 0.8447, 0.0466], ["N", "2i", 0.2915, 0.5253, 0.6384]], "relaxed_in": "r²SCAN", "starting_structure": "a calculated one from the Alexandria database"}, "values": {"is_altermagnet": false, "largest_spin_moment_within_a_sphere_μB": 2.45}, "ground_state": {"method": "r²SCAN", "program": "dft", "energy_above_hull_meV_per_atom": 38, "magnetic_order": "antiferromagnetic"}, "notes_on_the_results": {"notes": ["It isn't an altermagnet, since a translation takes one spin's atoms to the other's, which makes the two spins' bands the same at every k-point. None of the orders that were searched is one.", "The remaining notes are on the crystal's structure and ground state.", "The crystal's relaxation began in space group P2_1/m with 12 atoms in the primitive cell, and didn't keep that symmetry."]}}